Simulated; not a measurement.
{"formula": "LiICl4", "space_group": "P2_1/c", "property": "spin–orbit splittings at the band edges", "method": {"name": "r²SCAN with spin–orbit coupling", "program": "dft", "known_error": "In our tests on 11 semiconductors with no atom heavier than tellurium, r²SCAN's split-off energies were typically 5% under the measured ones (in Carrier and Wei, arXiv:cond-mat/0403409), while its gaps are usually too narrow, and its spin splittings have had only one test against measurement (Sakano et al., arXiv:1205.3005)."}, "notes": ["The bands, and so the gap, were made self-consistent with spin–orbit coupling, with no atom moved.", "The crystal has an inversion, which with time reversal keeps every level twofold, so no band's spins are split.", "Coordinates of k are in the reciprocal axes of the conventional cell.", "The remaining notes are on the crystal's structure and ground state.", "The gap of a halide in r²SCAN+rVV10 is typically 25 to 35% too narrow, by our tests."], "caution": "The crystal's structure or ground state is in some doubt; see the notes after the results.", "values": {"r²SCAN_gap_without_the_coupling_eV": 2.37, "r²SCAN_gap_with_the_coupling_eV": 2.36, "valence_top_at": "near k = (0.5, 0.17, 0)", "conduction_bottom_at": "near k = (0, 0.17, 0)", "valence_spin_splitting_meV": 0, "valence_spin_splitting_coefficient_α_eV_Å": 0, "conduction_spin_splitting_meV": 0, "conduction_spin_splitting_coefficient_α_eV_Å": 0}, "structure": {"cell": {"a": 6.989, "b": 4.024, "c": 11.311, "beta": 107.21}, "sites": [["Li", "2a", 0, 0, 0], ["I", "2d", 0.5, 0, 0.5], ["Cl", "4e", 0.1708, 0.2779, 0.8637], ["Cl", "4e", 0.3108, 0.7522, 0.1364]], "relaxed_in": "r²SCAN+rVV10", "starting_structure": "a calculated one from the Alexandria database"}, "ground_state": {"method": "r²SCAN+rVV10", "program": "dft", "energy_above_hull_meV_per_atom": 34, "magnetic_order": "none"}, "notes_on_the_results": {"notes": ["Without the coupling, neither edge is a threefold level that lies clear of the other bands, so no split-off energy is given.", "The remaining notes are on the crystal's structure and ground state.", "The crystal's relaxation moved far from the starting structure.", "Another structure of this formula, one built by analogy with a form of KICl₄, in space group P2_1/c too but with its atoms arranged differently, lies 17 meV per atom below the crystal."]}, "run_times": {"this_property": ["r²SCAN single point, 2 runs (12 atoms): 11 s (36 k-points) and 24 s (120 k-points) on 4 vCPUs (Intel Xeon).", "r²SCAN single point with band energies (12 atoms, 36 k-points, bands at 94 k-points): 5 s on 16 vCPUs (AMD EPYC).", "r²SCAN single point with band energies (12 atoms, 36 k-points, bands at 44 k-points): 33 s on 4 vCPUs (Intel Xeon).", "r²SCAN+SOC single point with band energies (12 atoms, 36 k-points, with a search for the band edges over many further k-points): 21 s on 16 vCPUs (Intel Xeon).", "Together these used 11 vCPU-minutes."]}}